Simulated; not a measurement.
{"property": "core-level binding energies and their shifts (XPS)", "surface": "bare Cu(111)", "species": "SiH3(NEt2) ((diethylamino)silane), adsorbed whole. Its Si is bonded to 2 Cu of the surface; 2 of its H are each bonded to 1 Cu of the surface; its N is bonded to 1 Cu of the surface.", "structure_from": "r²SCAN+rVV10 in our DFT code relaxed it, after a search with a learned potential. It's the lowest structure found in which the adsorbate stays whole, and its reactions, which may lead lower, weren't searched for. In that functional it lies at -1.36 eV from the clean slab and the free adsorbate.", "series": ["Core levels after adsorption of the monoaminosilanes on bare Cu(111), changing the amino group", "Core levels after adsorption of SiH3(NEt2) on the close-packed faces of bare metals, changing the metal", "Core levels after adsorption of SiH3(NEt2) on the metals, nitrides and oxides that meet in selective deposition, changing the surface"], "slab": "The slab was cut from the bulk crystal, with 4 atomic layers. The lowest 2 are held at the bulk's places. Here its cell has 64 Cu, Si, 13 H, 4 C and N in all, on 0.88 nm², which makes 1.14 of the added species per nm².", "definition": "A binding energy is the energy that takes one electron out of that atom's core shell, with the other electrons relaxed and the nuclei held, as in the main line of an X-ray photoelectron spectrum (XPS). It counts from the Fermi level. For a shift from a gas, the clean face's work function is added. A shift is this line less the other, so that a positive one is a higher binding energy. Its initial-state part is the change in the depth of the shell's Kohn–Sham level without a hole, and its final-state part is the rest, which is negative where the hole is better screened. Satellites, multiplets and vibrations are left out.", "method": "Plane-wave PAW DFT in VASP 6.6.1, in r²SCAN, RPBE and PBEsol, all on that one structure, with a cutoff of 450 eV, real-space projectors, Gaussian smearing of 0.15 eV, a shifted 4×4 mesh, and the Coulomb kernel cut off across the vacuum. The PAW files are Cu, Si_GW, H, C and N_GW. Each energy is the difference of two self-consistent total energies, with and without the hole (ΔSCF). The hole is spherical and has no spin, and the rest of the core is frozen. The runs have no spin. The electron goes to the Fermi level. Our own classical correction, for a charge and its mirror image with the calculated dipole, takes out the repulsion of the hole's periodic images. Charges are Bader's, from critic2, and count the hole's own. They're only a rough guide to a shift, since a hole makes its atom's basin swell, and the border between two atoms of one element moves easily. So a species' gain of Bader electrons overstates what the hole draws from the slab, most of all where its atom is bonded to the surface. A bond here is a distance within about 0.4 Å of the sum of two covalent radii.", "scale": "The calculation gives only differences, so each functional is made to match one measured line of each element, which no shift depends on: Si 2p3/2 at 107.1 eV in SiH4 gas (our estimate from the 107.3 eV that Ozaki et al., 2016 give for Si 2p, which we take for the doublet's centre); N 1s at 405.52 eV in NH3 gas (as given by Jana and Herbert, 2023); C 1s at 290.84 eV in CH4 gas (as given by Wang and Chong, 2025); Cu 2p3/2 at 932.7 eV from the Fermi level in copper (as given by the X-Ray Data Booklet).", "known_errors": "Our lab check was on faces of metals, clean and with atoms or small molecules. r²SCAN missed 19 measured shifts of the substrate's own top atoms by 0.07 eV on average, or 20% of their mean size (RPBE by 0.06 eV and PBEsol by 0.06 eV), and by 0.1 at most, and had the right sign in 15 of the 15 of 0.2 eV or more. It missed 34 binding energies by 0.20 eV on average, or 0.05% (RPBE by 0.26 eV and PBEsol by 0.27 eV), and by 0.7 at most. In a change of those from one species or surface to another it missed by 0.29 eV, or 23% of the changes' mean size. That met our own marks. It had no case like this one, with such a species on this sort of substrate, so these values' errors may be larger. On the molecules by which we chose the PAW files, r²SCAN's shifts differed on average from those of all-electron PySCF, whose whole core relaxes, by 0.18 eV for Si (7%; 6 molecules; 0.11 eV in the final-state part alone), 0.04 eV for N (1%; 8 molecules; 0.02 eV in the final-state part alone), 0.05 eV for C (1%; 10 molecules; 0.03 eV in the final-state part alone) and 0.09 eV for Cu (16%; 3 molecules; 0.10 eV in the final-state part alone). In tests on Al, Cu or Ru, a line moved by 0.02 eV on average and 0.07 at most with the holes twice as far apart, at the same coverage (6 holes, in PBEsol); by 0.01 eV on average and 0.02 at most with a finer k-mesh (6 holes, in PBEsol); by 0.04 eV on average and 0.14 at most with a cutoff of 600 eV and exact projectors (6 holes, in r²SCAN). At the top of a tall species the holes' distance moved one by 0.11 eV. No thicker slab of a metal was tested. No shift of a surface species from a free molecule was checked against measurements, and such a one also has the error of the face's vacuum level. The lines are for this coverage, and include the field of the species in the other cells. In three PBEsol tests outside metals, a quarter of the coverage moved a line by 0.14 to 0.37 eV, or 14 to 27% of the species' change to the vacuum level. A line also depends on its structure: bonds 0.02 Å shorter moved one molecule's Hf 4f by 0.22 eV.", "substrate": {"about": "Its own lines are of a hole in a supercell of 64 atoms of the bulk crystal, at the slab's calculated lattice. The scales' crystals have lattices of their own, so even a pure metal's line can differ a little from the one that sets its scale.", "binding_energy_eV": {"Cu 2p3/2": {"r²SCAN": 932.8, "RPBE": 932.81, "PBEsol": 932.81}}, "clean_face's_work_function_eV": {"r²SCAN": 4.85, "RPBE": 4.61, "PBEsol": 4.92}, "work_function_with_the_species_in_r²SCAN_eV": 3.66}, "lines": [{"line": "Si 2p3/2", "atom": "Si1", "which_is": "Si in SiH3(NEt2), bonded to 3 H and N, and to 2 Cu of the surface", "atoms_like_it_with_itself": 1, "bond_lengths_ang": {"H": [1.49, 1.66, 1.67], "N": [1.79], "surface Cu": [2.32, 2.32]}, "height_over_the_clean_face's_outermost_heavy_atom_ang": 1.9, "binding_energy_eV": {"r²SCAN": 100.58, "RPBE": 100.59, "PBEsol": 100.57}, "shifts": [{"from": "free SiH3(NEt2)'s Si bonded to 3 H and N", "eV": {"r²SCAN": -1.11, "RPBE": -1.29, "PBEsol": -1.02}, "initial-state_part_in_r²SCAN_eV": 2.05, "final-state_part_in_r²SCAN_eV": -3.16}], "in_r²SCAN": {"bader_charge_without_and_with_the_hole_e": [2.28, 1.24], "species'_gain_of_bader_electrons_with_the_hole": 1.02, "correction_for_the_hole's_images_already_included_eV": -0.01}}, {"line": "N 1s", "atom": "N2", "which_is": "N in SiH3(NEt2), bonded to 2 C and Si, and to Cu of the surface", "atoms_like_it_with_itself": 1, "bond_lengths_ang": {"C": [1.48, 1.49], "Si": [1.79], "surface Cu": [2.22]}, "height_over_the_clean_face's_outermost_heavy_atom_ang": 2.3, "binding_energy_eV": {"r²SCAN": 398.72, "RPBE": 398.76, "PBEsol": 398.85}, "shifts": [{"from": "free SiH3(NEt2)'s N bonded to 2 C and Si", "eV": {"r²SCAN": -0.39, "RPBE": -0.55, "PBEsol": -0.35}, "initial-state_part_in_r²SCAN_eV": 2.19, "final-state_part_in_r²SCAN_eV": -2.58}], "in_r²SCAN": {"bader_charge_without_and_with_the_hole_e": [-1.46, -1.3], "species'_gain_of_bader_electrons_with_the_hole": 0.61, "correction_for_the_hole's_images_already_included_eV": -0.05}}, {"line": "C 1s", "atom": "C3", "which_is": "C in SiH3(NEt2), bonded to 2 H, N and C", "atoms_like_it_with_itself": 2, "bond_lengths_ang": {"H": [1.09, 1.1], "N": [1.48], "C": [1.52]}, "height_over_the_clean_face's_outermost_heavy_atom_ang": 2.9, "binding_energy_eV": {"r²SCAN": 285.69, "RPBE": 285.68, "PBEsol": 285.63}, "shifts": [{"from": "free SiH3(NEt2)'s C bonded to 2 H, N and C", "eV": {"r²SCAN": -0.85, "RPBE": -1.03, "PBEsol": -0.87}, "initial-state_part_in_r²SCAN_eV": 1.29, "final-state_part_in_r²SCAN_eV": -2.14}], "in_r²SCAN": {"bader_charge_without_and_with_the_hole_e": [0.32, -0.76], "species'_gain_of_bader_electrons_with_the_hole": 0.52, "range_of_the_like_atoms'_initial-state_shifts_from_this_one_eV": [0.0, 0.06], "correction_for_the_hole's_images_already_included_eV": -0.09}}, {"line": "C 1s", "atom": "C4", "which_is": "C in SiH3(NEt2), bonded to 3 H and C", "atoms_like_it_with_itself": 2, "bond_lengths_ang": {"H": [1.09, 1.09, 1.1], "C": [1.52]}, "height_over_the_clean_face's_outermost_heavy_atom_ang": 3.2, "doubt": "With a hole in every cell the work function is under 2 eV, so the species probably draws too many electrons. In one such test, putting the holes twice as far apart cut those by 30%, and the line by 0.11 eV.", "binding_energy_eV": {"r²SCAN": 284.85, "RPBE": 284.87, "PBEsol": 284.78}, "shifts": [{"from": "free SiH3(NEt2)'s C bonded to 3 H and C", "eV": {"r²SCAN": -0.78, "RPBE": -0.96, "PBEsol": -0.81}, "initial-state_part_in_r²SCAN_eV": 1.22, "final-state_part_in_r²SCAN_eV": -2.0}], "in_r²SCAN": {"bader_charge_without_and_with_the_hole_e": [-0.01, -1.13], "species'_gain_of_bader_electrons_with_the_hole": 0.47, "range_of_the_like_atoms'_initial-state_shifts_from_this_one_eV": [0.0, 0.08], "correction_for_the_hole's_images_already_included_eV": -0.11}}, {"line": "Cu 2p3/2", "atom": "Cu5", "which_is": "surface Cu bonded to H and 9 Cu, and to Si of the species", "atoms_like_it_with_itself": 2, "bond_lengths_ang": {"H": [1.63], "Cu": "2.49 to 2.63", "species Si": [2.32]}, "height_over_the_clean_face's_outermost_heavy_atom_ang": 0.0, "binding_energy_eV": {"r²SCAN": 933.38, "RPBE": 933.38, "PBEsol": 933.4}, "shifts": [{"from": "the substrate's own line", "eV": {"r²SCAN": 0.58, "RPBE": 0.57, "PBEsol": 0.59}, "initial-state_part_in_r²SCAN_eV": 0.78, "final-state_part_in_r²SCAN_eV": -0.2}], "in_r²SCAN": {"bader_charge_without_and_with_the_hole_e": [-0.03, 0.49], "correction_for_the_hole's_images_already_included_eV": 0.0}}, {"line": "Cu 2p3/2", "atom": "Cu6", "which_is": "surface Cu bonded to 9 Cu, and to N of the species", "atoms_like_it_with_itself": 1, "bond_lengths_ang": {"Cu": "2.49 to 2.63", "species N": [2.22]}, "height_over_the_clean_face's_outermost_heavy_atom_ang": 0.1, "binding_energy_eV": {"r²SCAN": 932.6, "RPBE": 932.61, "PBEsol": 932.61}, "shifts": [{"from": "the substrate's own line", "eV": {"r²SCAN": -0.2, "RPBE": -0.2, "PBEsol": -0.2}, "initial-state_part_in_r²SCAN_eV": -0.24, "final-state_part_in_r²SCAN_eV": 0.04}], "in_r²SCAN": {"bader_charge_without_and_with_the_hole_e": [0.13, 0.63], "correction_for_the_hole's_images_already_included_eV": 0.0}}], "agreement_of_the_functionals": {"shifts_whose_sign_they_agree_on": 6, "shifts_whose_sign_they_disagree_on": 0, "their_mean_span": "0.14 eV, or 22% of the shifts' mean size"}, "clean_face's_top_atoms'_binding_energies_in_r²SCAN_eV": ["Cu bonded to 9 Cu, 0.0 Å deep: 932.48", "Cu bonded to 12 Cu, 2.0 Å deep: 932.77"], "structure": {"about": "In Å, with z along the outward normal. The atoms with lines are numbered, and the rest of the species and the slab's nearest atoms follow.", "cell_ang": [[10.07, 0.0, 0.0], [-5.035, 8.721, 0.0], [0.0, 0.0, 22.0]], "atoms": ["Si1 0.00 0.00 0.00", "N2 1.52 -0.86 0.40", "C3 2.60 -0.04 1.00", "C4 2.59 -2.96 1.30", "Cu5 0.43 1.26 -1.90", "Cu6 1.75 -1.02 -1.81", "H -0.78 0.41 1.20", "H -0.90 -1.36 -0.33", "H 0.69 1.48 -0.31", "C 1.32 -2.15 1.11", "C 2.37 0.35 2.45", "H 2.33 -3.96 1.65", "H 3.27 -2.51 2.03", "H 3.13 -3.07 0.35", "H 0.61 -2.74 0.51", "H 0.84 -1.97 2.08", "H 2.71 0.86 0.39", "H 3.54 -0.59 0.89", "H 2.33 -0.52 3.11", "H 3.19 0.98 2.79", "H 1.44 0.91 2.56", "Cu -0.87 -1.00 -1.91", "Cu 2.97 -3.18 -1.98", "Cu 2.99 1.22 -2.00", "Cu 4.24 -0.98 -1.98", "Cu 1.70 3.40 -1.97", "Cu -0.80 1.91 -3.98", "Cu -0.84 3.41 -1.98", "Cu 0.46 -0.26 -3.92", "Cu 1.70 1.92 -3.99", "Cu -2.11 1.22 -1.96", "Cu 0.43 -3.20 -2.00", "Cu 1.70 -2.42 -3.96", "Cu 2.95 -0.27 -3.97", "Cu 2.94 5.55 -1.97", "Cu 6.70 -0.98 -1.97", "Cu 5.47 -3.16 -1.96", "Cu 0.45 4.09 -3.99", "Cu 1.69 -5.35 -1.97", "Cu -2.06 -0.27 -3.98"]}, "run_times": ["the ground state of a slab in VASP, in PBEsol and then RPBE and then r²SCAN (83 atoms): 3,876 s on 16 vCPUs (Intel Xeon).", "a core hole of a slab in VASP, in PBEsol and then RPBE and then r²SCAN, 6 runs (83 atoms): 1,761 to 2,847 s each on 16 vCPUs (AMD EPYC, Intel Xeon)."]}